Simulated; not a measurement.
{"formula": "NiAuZn6", "space_group": "C2/m", "property": "relaxed structure and formation energy", "method": {"name": "r²SCAN", "program": "dft", "known_error": "On alloys and other crystals with few anions or none in our tests, it missed measured formation enthalpies by 0.05 eV per atom and volumes by 1.5% on average. Its competing phases and elements may have used any of our builds. Put on one zero, their energies agreed within 0.13 meV per atom in nine of ten, but about one magnetic run in fifty ended in another state."}, "notes": ["A learned potential took the relaxation's first steps, and DFT finished it. No distortion of lower symmetry was looked for, except any that an order of spins or orbitals brings, so the crystal may be unstable against one.", "The values with spin–orbit coupling rest on a further run, with no atom moved. All the others leave it out.", "The hull is built from a list of measured and predicted phases of these elements, in the same method. Most of those were relaxed by a learned potential and then loosely by DFT, which in a few left the potential's cell as it was.", "In our tests the cohesive energies of 22 transition metals missed by 0.4 eV per atom on average, and a compound carries its elements' errors in proportion.", "The states at the Fermi level are averaged over about 0.1 eV.", "A label such as Zn1 counts that element's sites, in the structure's order.", "The formation energy is relative to ferromagnetic fcc Ni, fcc Au and hcp Zn.", "Our list of phases has no other structure of this formula, so none was compared."], "values": {"formation_energy_eV_per_atom": -0.105, "energy_above_hull_meV_per_atom": 88, "cohesive_energy_eV_per_atom": 2.22, "band_gap_eV": 0.0, "states_at_fermi_level_per_eV_per_atom": 0.25, "unenhanced_sommerfeld_coefficient_mJ_per_K2_per_mol_of_atoms": 0.58, "density_g_per_cm3": 9.56, "volume_Å3_per_atom": 14.07, "magnetic_order": "none", "formation_energy_with_spin_orbit_eV_per_atom": -0.11, "band_gap_with_spin_orbit_eV": 0.0, "states_at_fermi_level_with_spin_orbit_per_eV_per_atom": 0.25, "dimensions_of_bonding": 3, "is_polar": false, "nearest_neighbours_Å": {"Ni–Zn": 2.45, "Zn–Zn": 2.58, "Au–Zn": 2.62}, "neighbours": {"Ni": "10 Zn (8 at 2.45 to 2.61 and 2 at 3.12 Å)", "Au": "10 Zn at 2.62 to 2.87 Å", "Zn1": "2 Ni at 2.45 and 3.12 Å, 8 Zn at 2.61 to 2.94 Å and 2 Au at 2.63 Å [distorted anticuboctahedron]", "Zn2": "10 Zn (9 at 2.58 to 2.71 and 1 at 3.06 Å), 1 Ni at 2.61 Å and 1 Au at 2.87 Å [anticuboctahedron]", "Zn3": "2 Ni at 2.54 Å, 8 Zn at 2.58 to 3.06 Å and 2 Au at 2.62 and 2.81 Å [distorted anticuboctahedron]"}, "shortest_distances_of_other_pairs_Å": {"Ni–Au": 3.23}, "lowest_mixture_of_other_formulas": [{"formula": "Ni16Zn53", "space_group": "Cmce", "share_of_atoms": 0.539, "formation_energy_eV_per_atom": -0.201, "structure_is_from": "the Materials Project"}, {"formula": "AuZn3", "space_group": "Pm-3n", "share_of_atoms": 0.396, "formation_energy_eV_per_atom": -0.18, "structure_is_from": "the Materials Project"}, {"formula": "Au2Zn3", "space_group": "Cmcm", "share_of_atoms": 0.065, "formation_energy_eV_per_atom": -0.211, "structure_is_from": "Alexandria"}], "energy_above_that_mixture_meV_per_atom": 88}, "structure": {"cell": {"a": 11.774, "b": 4.356, "c": 4.773, "beta": 113.08}, "sites": [["Ni", "2a", 0, 0, 0], ["Au", "2d", 0, 0.5, 0.5], ["Zn", "4i", 0.1306, 0, 0.7079], ["Zn", "4i", 0.2373, 0, 0.3218], ["Zn", "4i", 0.3802, 0, 0.9067]], "relaxed_in": "r²SCAN", "before_relaxation": {"source": "a calculated one from the Alexandria database", "space_group": "C2/m", "cell": {"a": 11.982, "b": 4.422, "c": 4.828, "beta": 112.69}, "sites": [["Ni", "2a", 0, 0, 0], ["Au", "2d", 0, 0.5, 0.5], ["Zn", "4i", 0.1296, 0, 0.7004], ["Zn", "4i", 0.2377, 0, 0.3131], ["Zn", "4i", 0.3802, 0, 0.9051]]}}, "notes_on_the_results": {"notes": ["No lower state came from starting with parallel or opposed spins."]}, "run_times": {"relaxation_and_ground_state": ["The learned potential PET-OMat, first guess at the structure, which DFT may not use (8 atoms): 9 s on 4 vCPUs (AMD EPYC).", "r²SCAN single point, 7 runs (8 atoms): from 11 s (384 k-points, light settings) to 31 s (320 k-points, spin-polarised, light settings) on 4 vCPUs (Intel Xeon), summing to 2.0 min.", "r²SCAN single point, 5 runs: from 9 s (8 atoms, 864 k-points) to 33 s (16 atoms, 192 k-points, spin-polarised, light settings) on 16 vCPUs (Intel Xeon), summing to 99 s.", "r²SCAN relaxation, 2 runs (8 atoms): 10 s (320 k-points, 7 steps) and 20 s (864 k-points, 4 steps) on 16 vCPUs (Intel Xeon).", "r²SCAN single point with band energies (8 atoms, 384 k-points, bands at 524 k-points): 15 s on 16 vCPUs (Intel Xeon).", "r²SCAN single point with density of states (8 atoms, 243 k-points, 1,944-point k-mesh for the density of states): 10 s on 16 vCPUs (Intel Xeon).", "r²SCAN+SOC single point with density of states (8 atoms, 243 k-points, 1,944-point k-mesh for the density of states): 35 s on 16 vCPUs (AMD EPYC).", "Together these used 59 vCPU-minutes."]}}